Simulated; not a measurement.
{"formula": "Nb6CrRu5", "space_group": "Cmmm", "property": "Mössbauer parameters", "of": {"nucleus": "99Ru"}, "method": {"name": "r²SCAN", "program": "dft", "known_error": "In our tests its isomer shifts missed 11 measured ones by 0.06 mm/s on average, of a range of 1.9."}, "notes": ["The parameters are for atoms at rest. Velocities are for the γ ray of 89.4 keV. The coupling is eQVzz, for the excited level's tabulated quadrupole moment Q of +231 mb (Stone, IAEA, INDC(NDS)-0833, 2021). A site's number counts its element's sites in the structure's order.", "The isomer shift is against Ru metal, from the density at the nucleus by a straight line that is fitted to the measured shifts of 11 sites. Four of those are complex ions, which we calculated in salts of our own choice. We haven't compared this nucleus's calculated couplings with measured ones.", "The remaining notes are on the crystal's structure and ground state.", "r²SCAN puts the magnetic metals Cr, Fe and Co too low in energy beside many of their compounds, so one that has been made can seem unstable, most of all where that element is among its competing phases."], "structure": {"cell": {"a": 4.437, "b": 13.393, "c": 6.285}, "sites": [["Nb", "4k", 0, 0, 0.2417], ["Nb", "8n", 0, 0.3395, 0.2461], ["Cr", "2b", 0.5, 0, 0], ["Ru", "2c", 0.5, 0, 0.5], ["Ru", "4i", 0, 0.1715, 0], ["Ru", "4j", 0, 0.1713, 0.5]], "relaxed_in": "r²SCAN", "starting_structure": "a calculated one from the Alexandria database"}, "values": {"sites": {"Ru1": {"isomer_shift_mm_per_s": 0.12, "quadrupole_coupling_mm_per_s": -0.48, "Vzz_1e21_V_per_m2": -6.14, "asymmetry": 0.41, "Vzz_axis": "along c"}, "Ru2": {"isomer_shift_mm_per_s": 0.08, "quadrupole_coupling_mm_per_s": 0.21, "Vzz_1e21_V_per_m2": 2.72, "asymmetry": 0.47, "Vzz_axis": "along c"}, "Ru3": {"isomer_shift_mm_per_s": -0.04, "quadrupole_coupling_mm_per_s": 0.07, "Vzz_1e21_V_per_m2": 0.94, "asymmetry": 0.74, "Vzz_axis": "along c"}}, "mean_isomer_shift_mm_per_s": 0.04}, "ground_state": {"method": "r²SCAN", "program": "dft", "energy_above_hull_meV_per_atom": 66, "magnetic_order": "none"}, "notes_on_the_results": {"notes": ["By Löwdin's projections, Ru1's d orbitals hold 7.29 electrons, and dxy + dx²−y² − (dxz + dyz)/2 − dz² is −0.01, with z along the axis of Vzz; Ru2's d orbitals hold 7.28 electrons, and dxy + dx²−y² − (dxz + dyz)/2 − dz² is 0.00, with z along the axis of Vzz; Ru3's d orbitals hold 7.33 electrons, and dxy + dx²−y² − (dxz + dyz)/2 − dz² is +0.02, with z along the axis of Vzz. These counts move charge from anions to cations, so they compare only between sites with like neighbours, and to about 0.03 electron. A positive imbalance makes Vzz more positive, but uneven p orbitals, which aren't counted, often outweigh it."]}, "run_times": {"this_property": ["r²SCAN single point with electric field gradients (12 atoms, 1,050 k-points): 26 s on 16 vCPUs (Intel Xeon).", "r²SCAN single point with electric field gradients (12 atoms, 480 k-points): 50 s on 4 vCPUs (Intel Xeon).", "r²SCAN single point (12 atoms, 480 k-points): 58 s on 4 vCPUs (AMD EPYC).", "Together these used 14 vCPU-minutes."]}}